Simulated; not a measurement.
{"formula": "AmZn3P3", "space_group": "Cmcm", "property": "band gap", "method": {"name": "HSE06, without phonons or spin–orbit coupling", "program": "dft", "known_error": "In our tests HSE06 closed several narrow gaps, of up to 0.3 eV, and an optical one of 0.75 eV. A zero can also be false where the real crystal has a lower symmetry."}, "notes": ["The run keeps the crystal's symmetry, so it could miss a gap that needs orbitals or charges to order.", "The remaining notes are on the crystal's structure and ground state.", "The crystal's relaxation began in space group Ama2 with 14 atoms in the primitive cell, and ended within 0.03 Å of the higher symmetry of space group Cmcm.", "Nearly all the compounds of Am from which the hull is built are copies of like elements' compounds, so a missing competing phase is likelier than usual.", "A partly filled 5f shell has several states in r²SCAN, and a calculation can end in one that is up to 0.1 eV per atom above the lowest, with another gap and another ranking of the magnetic orders. In our tests, r²SCAN's volumes for metals with moments on americium ran from 4 to 15% too large. In our tests against measurement, r²SCAN bound trivalent americium too weakly, by about 0.8 eV for each Am atom, and tetravalent by 0.4. So it can make americium divalent where it really isn't.", "The ground state's moments on americium are the spins alone, without the orbital moments that spin–orbit coupling brings. In trivalent americium, the usual kind, the orbital moment cancels the spin, so americium may really have no moment.", "DFT can miss strong correlation in the 5f bands of americium, so the real states at the Fermi level may be quite different.", "r²SCAN can give a metal moments that are too large, or that the real one lacks, and can choose the wrong order."], "caution": "The crystal's structure or ground state is in some doubt; see the notes after the results.", "structure": {"cell": {"a": 4, "b": 6.936, "c": 19.687}, "sites": [["Am", "4a", 0, 0, 0], ["Zn", "4c", 0, 0.3099, 0.25], ["Zn", "8f", 0, 0.3319, 0.6282], ["P", "4c", 0, 0.6422, 0.25], ["P", "8f", 0, 0.3338, 0.0859]], "relaxed_in": "r²SCAN", "starting_structure": "a guess, made by putting other elements into another crystal's structure, with its cell estimated from like compounds, by learned potentials and a fit to DFT's volumes"}, "values": {"band_gap_eV": 0.0}, "ground_state": {"method": "r²SCAN", "program": "dft", "energy_above_hull_meV_per_atom": 19, "band_gap_eV": 0.0, "band_gap_with_spin_orbit_eV": 0.0, "magnetic_order": "antiferromagnetic", "kind_of_order_is_decided_in_this_method": false}, "notes_on_the_results": {"notes": ["The remaining notes are on the crystal's structure and ground state.", "The magnetic order is undecided, since the lowest states are too close to rank with confidence."]}, "run_times": {"this_property": ["HSE06 single point with band energies, 2 runs (14 atoms, 60 k-points, bands at 8 k-points, spin-polarised): 80 min to 1.8 h each on 16 vCPUs (AMD EPYC).", "PBEsol+U single point, 3 runs (14 atoms, 15 k-points, spin-polarised): 20 to 29 s each on 4 vCPUs (Intel Xeon), summing to 70 s.", "PBEsol+U search for the lowest filling of the orbitals (14 atoms, 15 k-points, spin-polarised, light settings): 14 s on 4 vCPUs (Intel Xeon).", "Together these used 49 vCPU-hours."]}}